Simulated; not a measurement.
{"formula": "La2GeWO8", "space_group": "I-4", "property": "Seebeck coefficient against doping and temperature", "of": {"carriers": "holes"}, "method": {"name": "Boltzmann equation at a constant relaxation time, on HSE06's bands with spin–orbit coupling, as our own script fitted them to its levels and r²SCAN's", "program": "The DFT code and BoltzTraP2 26.3.1", "known_error": "In our only tests with gaps over 1 eV in r²SCAN, on three oxides and TiCoSb, whose gaps reach 2.2 eV, it fell short of all 14 measured coefficients, typically by a third."}, "notes": ["BoltzTraP2 interpolated the bands from 136 k-points that symmetry leaves distinct, and misses further points near the edges by about 1 meV.", "Each mass is that of one parabolic band with as many holes and the same conductivity or Seebeck coefficient.", "The values without an axis are for grains of all orientations side by side.", "While one sign of carrier conducts, the coefficient depends on how the relaxation time changes with energy, and not on its length. The second set of values has scattering in proportion to the density of states, which in doped crystals missed measurements by more, nearly always falling short, and sometimes had the wrong sign.", "Doping only moves the Fermi level in the static crystal's bands, which is crude at 10²¹ per cm³. Phonon drag and polarons are left out, and whether the crystal can be so doped or so heated isn't calculated.", "The remaining notes are on the crystal's structure and ground state.", "In a wide-gap oxide of Ti, V, Nb, Ta, Mo or W, the gap in r²SCAN is typically 0 to 15% below the measured edge of absorption, by our tests."], "caution": "Some of these results are doubtful; see the notes after them.", "structure": {"cell": {"a": 5.301, "c": 11.676}, "sites": [["La", "2a", 0, 0, 0], ["La", "2c", 0, 0.5, 0.25], ["Ge", "2b", 0, 0, 0.5], ["W", "2d", 0, 0.5, 0.75], ["O", "8g", 0.1419, 0.2506, 0.8301], ["O", "8g", 0.153, 0.7652, 0.4156]], "relaxed_in": "r²SCAN", "starting_structure": "a guess, made by putting other elements into another crystal's structure, and relaxing or resizing it with learned potentials"}, "values": {"net_doping_per_cm3": [1e+18, 1e+19, 1e+20, 1e+21], "seebeck_coefficient_microvolt_per_K": {"300 K": [769, 570, 372, 178], "600 K": [830, 632, 433, 236], "900 K": [862, 664, 465, 267]}, "seebeck_coefficient_with_scattering_by_density_of_states_microvolt_per_K": {"300 K": [726, 527, 330, 137], "600 K": [807, 608, 410, 215], "900 K": [853, 654, 456, 260]}, "seebeck_coefficient_by_axis_microvolt_per_K": {"a": {"300 K": [766, 567, 369, 175], "600 K": [827, 628, 430, 232], "900 K": [858, 659, 461, 262]}, "c": {"300 K": [776, 578, 380, 187], "600 K": [838, 640, 442, 244], "900 K": [872, 674, 476, 277]}}, "conductivity_over_relaxation_time_1e18_per_ohm_m_s": {"300 K": [0.0062, 0.062, 0.61, 5.5], "600 K": [0.0038, 0.038, 0.38, 3.5], "900 K": [0.0028, 0.028, 0.28, 2.6]}, "conductivity_over_relaxation_time_by_axis_1e18_per_ohm_m_s": {"a": {"300 K": [0.0067, 0.067, 0.66, 5.9], "600 K": [0.004, 0.04, 0.4, 3.7], "900 K": [0.0029, 0.029, 0.29, 2.7]}, "c": {"300 K": [0.0051, 0.051, 0.51, 4.7], "600 K": [0.0033, 0.033, 0.33, 3.1], "900 K": [0.0026, 0.026, 0.25, 2.4]}}, "fermi_level_below_the_valence_band_top_eV": {"300 K": [-0.18, -0.12, -0.06, 0.01], "600 K": [-0.41, -0.3, -0.18, -0.05], "900 K": [-0.66, -0.48, -0.3, -0.12]}, "conductivity_mass_in_electron_masses": {"300 K": [4.6, 4.6, 4.6, 5.1], "600 K": [7.4, 7.4, 7.5, 8.0], "900 K": [10, 10, 10, 11]}, "seebeck_mass_in_electron_masses": {"300 K": [8.4, 8.4, 8.4, 7.9], "600 K": [6.8, 6.8, 6.8, 6.5], "900 K": [5.8, 5.8, 5.8, 5.6]}, "highest_power_factor_over_relaxation_time_1e10_W_per_m_K2_s": {"300 K": 18, "600 K": 20, "900 K": 19}, "doping_at_that_power_factor_per_cm3": {"300 K": 9e+20, "600 K": 1e+21, "900 K": 1e+21}, "seebeck_coefficient_at_that_power_factor_microvolt_per_K": {"300 K": 185, "600 K": 236, "900 K": 267}, "gap_of_these_bands_eV": 4.62}, "ground_state": {"method": "r²SCAN", "program": "dft", "energy_above_hull_meV_per_atom": 0, "magnetic_order": "none"}, "notes_on_the_results": {"notes": ["The bands are r²SCAN's, corrected by a fit to HSE06's own levels at 38 k-points. Near the edges the fit misses a point that is left out of it by about 2 meV, on average.", "The bands have a gap of 4.62 eV, against a gap of 3.52 eV in r²SCAN with spin–orbit coupling. HSE06 places f bands only roughly, so these results would be unreliable if the narrow f bands of La lay near a band edge, which this calculation doesn't tell.", "Within 0.3 eV of their top, the valence bands have maxima at the zone-boundary point k = (0.5, 0, 0.5) (2 valleys, in one spin–orbit branch), at the zone-boundary point k = (0.5, 0, 0.5) (4 valleys, in one spin–orbit branch), at Γ (one valley, 0.04 eV lower), at Γ (one valley, 0.07 eV lower) and further off at other points. Here k is in the reciprocal axes of the conventional cell. Valleys with a barrier of under 15 meV between them count as one. Where the coupling parts the spins, a valley that is named for a point may lie beside it.", "The highest power factor is sought among the dopings of 10¹⁷ to 10²¹ per cm³ that give the coefficient the carriers' own sign, and leave the Fermi level within 0.5 eV of the gap. At 600 and 900 K it is still rising at one of those limits."]}, "run_times": {"this_property": ["r²SCAN+SOC single point with band energies, 4 runs (12 atoms, 75 k-points): from 6 s (bands at 8 k-points) to 36 s (bands at 138 k-points) on 16 vCPUs (AMD EPYC), summing to 62 s.", "Gaussian-process model of a hybrid's correction to the bands, 3 runs: 2 s each on 4 vCPUs (AMD EPYC), summing to 6 s.", "HSE06+SOC single point with band energies, 2 runs (12 atoms, 32 k-points, light settings): 89 s (bands at 12 k-points) and 99 s (bands at 18 k-points) on 16 vCPUs (AMD EPYC).", "BoltzTraP2, band interpolation and Boltzmann transport (12 atoms, 18 bands, 136 irreducible k-points): 10 s on 4 vCPUs (AMD EPYC).", "BoltzTraP2, band interpolation and search for valleys (12 atoms, 18 bands, 136 irreducible k-points): 4 s on 4 vCPUs (AMD EPYC).", "Together these used 68 vCPU-minutes."]}}